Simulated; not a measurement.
{"formula": "K3RhV2O8", "space_group": "P-3m1", "property": "electric field gradients and quadrupole couplings", "method": {"name": "r²SCAN", "program": "dft", "known_error": "In our tests on 74 crystals, 83 quadrupole couplings of various elements lay typically 10% from the measured ones, and within 25% four times in five, though small ones can be far off."}, "notes": ["The gradients are for atoms at rest. Vzz is the tensor's principal value of largest size. A coupling is the size of eQVzz/h, for the isotope's tabulated quadrupole moment Q (Stone, IAEA, INDC(NDS)-0833, 2021). A site's number counts its element's sites in the structure's order.", "The remaining notes are on the crystal's structure and ground state.", "In our tests on compounds of Rh, Ir, Pd, Pt or Au with oxygen or a halogen, the gap in r²SCAN was typically 30 to 50% narrower than HSE06's, which may itself be too wide."], "structure": {"cell": {"a": 5.636, "c": 7.358}, "sites": [["K", "1a", 0, 0, 0], ["K", "2d", "1/3", "2/3", 0.3159], ["Rh", "1b", 0, 0, 0.5], ["V", "2d", "1/3", "2/3", 0.7429], ["O", "2d", "1/3", "2/3", 0.9668], ["O", "6i", 0.1662, 0.8338, 0.6632]], "relaxed_in": "r²SCAN", "starting_structure": "a calculated one from the Alexandria database"}, "values": {"sites": {"K1": {"Vzz_1e21_V_per_m2": -1.72, "asymmetry": 0.0, "isotope": "39K", "quadrupole_coupling_size_MHz": 2.51, "highest_NQR_line_MHz": 1.26}, "K2": {"Vzz_1e21_V_per_m2": 0.3, "asymmetry": 0.0, "isotope": "39K", "quadrupole_coupling_size_MHz": 0.444, "highest_NQR_line_MHz": 0.222}, "Rh": {"Vzz_1e21_V_per_m2": -1.46, "asymmetry": 0.0}, "V": {"Vzz_1e21_V_per_m2": -3.37, "asymmetry": 0.0, "Vzz_axis": "along c (towards a neighbouring O)", "isotope": "51V", "quadrupole_coupling_size_MHz": 4.24, "highest_NQR_line_MHz": 0.908}, "O1": {"Vzz_1e21_V_per_m2": 1.15, "asymmetry": 0.0, "isotope": "17O", "quadrupole_coupling_size_MHz": 0.714, "highest_NQR_line_MHz": 0.214}, "O2": {"Vzz_1e21_V_per_m2": 7.78, "asymmetry": 0.34, "isotope": "17O", "quadrupole_coupling_size_MHz": 4.82, "highest_NQR_line_MHz": 1.41}}}, "ground_state": {"method": "r²SCAN", "program": "dft", "energy_above_hull_meV_per_atom": 8, "magnetic_order": "none"}, "notes_on_the_results": {"notes": ["By Löwdin's projections, V's d orbitals hold 3.37 electrons, and dxy + dx²−y² − (dxz + dyz)/2 − dz² is −0.16, with z along the axis of Vzz. These counts move charge from anions to cations, so they compare only between sites with like neighbours, and to about 0.03 electron. A positive imbalance makes Vzz more positive, but uneven p orbitals, which aren't counted, often outweigh it."]}, "run_times": {"this_property": ["r²SCAN single point with electric field gradients (14 atoms, 240 k-points): 17 s on 4 vCPUs (Intel Xeon).", "r²SCAN single point (14 atoms, 240 k-points): 23 s on 4 vCPUs (Intel Xeon).", "Together these used 2.7 vCPU-minutes."]}}